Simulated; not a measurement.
{"formula": "Ba3Sb2S7", "space_group": "C2/c", "property": "point defect", "of": {"defect": "As on S's site", "site": ["S", "8f", 0.0523, 0.251, 0.6278]}, "method": {"name": "r²SCAN+rVV10 supercell at one k-point, searched from several starting structures in PBEsol, corrected for its size, and set against HSE06's band edges", "program": "VASP 6.6.1, with our DFT code for the band edges and the permittivity, and pydefect 0.10.1 for the correction", "known_error": "Twenty-four acceptors' levels were 0.26 eV from measured ones on average, and mostly too deep; formation energies were 0.5 eV off for Schottky and Frenkel pairs, nearly all in halides, and a like calculation of neutral oxygen vacancies was 0.8 eV off."}, "notes": ["Only the nearest neighbours are listed, so longer bonds may be left out.", "The remaining notes are on the crystal's structure and ground state.", "The gap in r²SCAN+rVV10 is typically 20 to 30% too narrow, by our tests."], "caution": "Some of these results are doubtful; see the notes after them.", "values": {"stable_charges": null, "transition_levels": null, "formation_energy_with_fermi_level_at_valence_band_top_eV": null, "formation_energy_with_fermi_level_in_mid_gap_eV": null}, "structure": {"cell": {"a": 18.337, "b": 12.249, "c": 13.159, "beta": 110.14}, "sites": [["Ba", "8f", 0.0982, 0.0038, 0.1727], ["Ba", "8f", 0.1061, 0.4988, 0.1766], ["Ba", "8f", 0.131, 0.2551, 0.4428], ["Sb", "8f", 0.0836, 0.2769, 0.9079], ["Sb", "8f", 0.2304, 0.0283, 0.9897], ["S", "8f", 0.0523, 0.251, 0.6278], ["S", "8f", 0.0542, 0.2539, 0.1804], ["S", "8f", 0.0791, 0.4796, 0.9122], ["S", "8f", 0.0856, 0.0083, 0.9153], ["S", "8f", 0.1418, 0.2517, 0.1137], ["S", "8f", 0.2458, 0.1013, 0.6349], ["S", "8f", 0.2476, 0.1033, 0.362]], "relaxed_in": "r²SCAN+rVV10", "starting_structure": "a calculated one from the Materials Project"}, "ground_state": {"method": "r²SCAN+rVV10", "program": "our DFT code", "energy_above_hull_meV_per_atom": 0, "magnetic_order": "none"}, "notes_on_the_results": {"notes": ["Charges from +3 to −1 were calculated, in a supercell of 48 atoms whose images lie 11.0 Å apart. There, at one mean-value k-point, away from Γ, VASP relaxed 20 defect structures with PBEsol, and then, with r²SCAN+rVV10, the best at each charge that the defect held. A relaxation stops, often at its first step in the second functional, once it is predicted to gain under 4 meV more in the first or 8 meV in the second, and that gain is counted. One that runs out of steps may have up to 50 meV left. The size correction (after Kumagai and Oba) uses a static permittivity of 10.5 to 12.3 by axis. Of three sites it is on the one that is lowest at a charge of −1, by 0.04 and 0.58 eV in PBEsol. Its other charges were started only there, and on another site its levels may differ. Of the seven sites that S has, only three were calculated.", "The band edges are HSE06's, by our DFT code, 2.8 eV apart. Aligned by the mean electrostatic potential, HSE06's valence-band top lies 0.33 eV below r²SCAN+rVV10's, and its conduction-band bottom 0.30 eV above r²SCAN+rVV10's, whose gap is 2.16 eV with the supercell's settings. These values leave out spin–orbit coupling, which hardly changes the ground state's gap. Unless it is said below, a deep level stays put while those edges move, so its depth changes by that edge's shift.", "The defect's levels aren't settled, since at a charge of −1 the whole cell rearranged. Started from the same rearrangement, the perfect supercell gains nothing that matters in PBEsol, so the rearrangement is the defect's own, and reaches too far for this cell.", "The study goes on without counting those runs of the defect, so none of the numbers below is settled. That leaves no calculated state at a charge of −1, though one there may be stable. It may lie far lower, so any formation energy below may be far too high, and any charge beyond those that were calculated is a guess. As the Fermi level rises through the gap, the defect's charge goes from +3 to +2, then +1, then 0. (+3/+2) lies 0.11 eV above the valence-band top and 2.67 eV below the conduction-band bottom. (+2/+1) lies 0.65 eV above the valence-band top and 2.13 eV below the conduction-band bottom. (+1/0) lies 1.62 eV above the valence-band top and 1.16 eV below the conduction-band bottom: its electron traps itself on and around one As (one with 2 S and 1 Sb neighbours). That comes from the closed shell's own orbital, counted from the band edge, which avoids the self-interaction that spreads such a carrier. This level moves with that edge, so HSE06's shift is no part of its depth.", "At a charge of +1, it has 2 S at 2.25 to 2.28 Å and 1 Sb at 2.58 Å, where S had 1 Sb at 2.39 Å, and lies 1.8 Å off the site, and one Sb atom has moved 1.3 Å away from the defect's site. At a charge of +2, with one unpaired electron and 60% of the atoms' spin on one As, it has 1 S at 2.22 Å and 1 Sb at 2.59 Å, where S had 1 Sb at 2.39 Å, and lies 1.2 Å off the site, and one Sb atom has moved 1.0 Å away from the defect's site. At a charge of +3, it has 1 S at 2.25 Å and 1 Sb at 2.62 Å, where S had 1 Sb at 2.39 Å, and lies 0.9 Å off the site, and one Sb atom has moved 1.0 Å away from the defect's site. At a charge of 0 the defect has the trapped electron. 42% of its orbital is on one As, with 29% in all on two S nearby. The As's 2 bonds to S, of 2.25 to 2.28 Å, change by between −0.04 and +0.69 Å, and its bond to Sb, of 2.58 Å, hardly changes. The As moves 0.52 Å relative to those neighbours. A bond forms between one S and one Sb, which close from 3.23 to 2.63 Å. A bond breaks between one As and one S, which part from 2.25 to 2.95 Å.", "Formation energy, not settled: 2.40 eV with the Fermi level in mid-gap (0.24 eV at the valence-band top and 2.63 eV at the conduction-band bottom), under the conditions of growth that favour the defect most, with chemical potentials, counted from the elements at 0 K, of −0.33 eV for As and −0.32 eV for S, in equilibrium with solid BaSb₂S₄ from the Materials Project, solid Ba₈Sb₆S₁₇ from the Materials Project and solid Ba₂As₂S₅ from the Materials Project.", "That near the valence-band top, and at so high a charge, (+3/+2) may not lie in the gap at all, given the error of the correction for the cell's size. Not every starting structure settled in the search for a distortion that traps an electron at a charge of +1, so a lower state at a charge of 0 may have been missed.", "These further numbers aren't settled. A state at a charge of −1 isn't counted, since the whole cell rearranged. If it is counted, then by r²SCAN+rVV10's own states, at +3, +2, +1, 0 and −1, without the trapped one, (+1/−1) lies 1.14 eV above the valence-band top. The formation energy in mid-gap is then 1.89 eV, under the conditions of growth that favour the defect most. The distortion that traps the electron costs 1.17 eV, so that its light would peak at 0.45 eV. At a charge of 0 the search for a trapped electron found one that is bound by 1.37 eV, but its level reached the gap's other edge, where this method can't follow it. The distortion that traps the electron costs 1.07 eV, so that its light would peak at 0.35 eV."]}, "run_times": {"this_property": ["Our DFT code, r²SCAN single point, 2 runs (48 atoms): 11 s (9 k-points) and 28 s (30 k-points) on 16 vCPUs (AMD EPYC).", "Our DFT code, r²SCAN single point with band energies, 3 runs (48 atoms, 9 k-points): from 45 s (bands at 37 k-points) to 59 s (bands at 34 k-points) on 16 vCPUs (AMD EPYC), summing to 2.5 min.", "Our DFT code, HSE06 single point with band energies (48 atoms, 4 k-points, bands at 3 k-points): 7.3 min on 32 vCPUs (AMD EPYC).", "Our DFT code, r²SCAN single point with band energies (48 atoms, 18 k-points, bands at 4 k-points): 16 s on 16 vCPUs (AMD EPYC).", "Our DFT code, r²SCAN DFPT Γ-point phonons, permittivity and Born charges with their ground state (48 atoms, 16 k-points, further k-points of its own for the field's response): 5.2 min on 16 vCPUs (AMD EPYC).", "pydefect, finite-size charge corrections, 35 runs: 2 to 4 s each on 4 vCPUs (AMD EPYC), summing to 83 s.", "Its runs, timed or not, include those on the perfect crystal, and any on an element, but not those behind its hull of competing phases."]}}